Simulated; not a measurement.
{"formula": "Na2U3Po6", "space_group": "C2/m", "property": "electric field gradients and quadrupole couplings", "method": {"name": "r²SCAN+rVV10", "program": "dft", "known_error": "In our tests on 74 crystals, none a known magnet or with a U, 83 quadrupole couplings lay typically 10% from the measured ones, but small ones can be far off, and in four salts with nearly degenerate d orbitals Fe's Mössbauer splittings were mostly 1.6 to 3 times too large."}, "notes": ["The gradients are for atoms at rest. Vzz is the tensor's principal value of largest size. A coupling is the size of eQVzz/h, for the isotope's tabulated quadrupole moment Q (Stone, IAEA, INDC(NDS)-0833, 2021). A site's number counts its element's sites in the structure's order.", "Spin–orbit coupling is left out, which can move the gradients at and beside U and Po. In our tests it moved some heavy elements' by next to nothing, and Bi's in Bi₂Se₃ by over half.", "We haven't compared a gradient at Po1 and Po2 with measurement, so the known error doesn't cover it.", "The gradients are those of the magnetic state, whose order, uneven filling of the orbitals or slight distortion can give a site a gradient or an asymmetry that the structure's symmetry forbids. Where it makes a site's atoms differ, the largest is given. An NQR line leaves out the hyperfine field of that order, which would split it.", "The remaining notes are on the crystal's structure and ground state.", "Nearly all the compounds of Po from which the hull is built are copies of like elements' compounds, so a missing competing phase is likelier than usual.", "A partly filled 5f shell has several states in r²SCAN, and a calculation can end in one that is up to 0.1 eV per atom above the lowest, with another gap and another ranking of the magnetic orders. In our tests, r²SCAN's volumes for metals with moments on uranium ran from 4% too small to 7% too large.", "DFT can miss strong correlation in the 5f bands of uranium, so the real states at the Fermi level may be quite different.", "r²SCAN+rVV10 can give a metal moments that are too large, or that the real one lacks, and can choose the wrong order."], "caution": "The crystal's structure or ground state is in some doubt; see the notes after the results.", "structure": {"cell": {"a": 7.798, "b": 13.494, "c": 8.1, "beta": 108.81}, "sites": [["Na", "4g", 0, 0.1659, 0], ["U", "2c", 0, 0, 0.5], ["U", "4h", 0, 0.3319, 0.5], ["Po", "4i", 0.2563, 0, 0.2545], ["Po", "8j", 0.252, 0.1641, 0.7477]], "relaxed_in": "r²SCAN+rVV10", "starting_structure": "a guess, made by putting other elements into another crystal's structure, with its cell estimated from like compounds, by learned potentials and a fit to DFT's volumes"}, "values": {"sites": {"Na": {"Vzz_1e21_V_per_m2": -0.05, "asymmetry": 0.16, "Vzz_axis": "at 51° to its shortest bond (to Po)", "isotope": "23Na", "quadrupole_coupling_size_MHz": 0.13, "highest_NQR_line_MHz": 0.065}, "U1": {"Vzz_1e21_V_per_m2": null}, "U2": {"Vzz_1e21_V_per_m2": null}, "Po1": {"Vzz_1e21_V_per_m2": -3.9, "asymmetry": 0.13}, "Po2": {"Vzz_1e21_V_per_m2": -2.66, "asymmetry": 0.33}}}, "ground_state": {"method": "r²SCAN+rVV10", "program": "dft", "energy_above_hull_meV_per_atom": 23, "magnetic_order": "ferromagnetic", "kind_of_order_is_decided_in_this_method": false}, "notes_on_the_results": {"notes": ["In 10²¹ V/m², Vzz comes out as −1.31 (asymmetry 0.15) at U1 and +1.01 (asymmetry 0.61) at U2. That isn't given as a value, since the f shell may be partly filled, and this calculation can't be relied on for which of its orbitals are filled.", "At Po1 and Po2, a coarser mesh of k-points may change the gradient by up to a quarter, or by 0.04 × 10²¹ V/m² where it is small.", "The remaining notes are on the crystal's structure and ground state.", "The ground state's moments on uranium are the spins alone, without the orbital moments that spin–orbit coupling brings. The real moments on uranium, and their order, may be quite different, and in many such metals they vanish.", "The magnetic order is undecided, since the lowest states are too close to rank with confidence."]}, "run_times": {"this_property": ["r²SCAN+rVV10 single point with electric field gradients, 2 runs (11 atoms, spin-polarised): 2.3 min (8×8×8 k-mesh) and 2.5 min (240 k-points) on 16 vCPUs."]}}